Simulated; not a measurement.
{"formula": "CrRu6Al5", "space_group": "Cmmm", "property": "optical response and colour of a metal", "method": {"name": "r²SCAN", "program": "dft", "known_error": "In our tests on 21 metals, its reflectance near 633 nm missed the measured one by 4 percentage points in the median, but by 19 to 28 in copper, TiN and AuAl₂, and in an earlier test by 38 in VN."}, "notes": ["The spectrum is that of independent particles, without local fields or spin–orbit coupling. The free electrons' damping isn't calculated, but taken as 0.1 eV. The transitions between bands are smeared by 0.1 eV, and their lifetimes, which would smooth peaks and dips, are left out.", "A reflectance is a flat surface's at normal incidence, and the colour is that of its mirror reflection in daylight. They and ε are means over polarisations. The film is free-standing and has that mean ε, and the sunlight is AM1.5G. The sphere is far smaller than the wavelength, and a value for a range is a mean over photon energy.", "The lowest plasmon is taken as the first energy at which ε₁ rises through zero with an ε₂ under 2, or under 5 if that zero is sharp. The strongest peak of energy loss can lie far higher. Over 8 eV ε₁ often grazes zero, so the plasmon can be many eV wide, and another zero could have counted. Its energy hasn't been tested against measurement.", "The remaining notes are on the crystal's structure and ground state.", "r²SCAN puts the magnetic metals Cr, Fe and Co too low in energy beside many of their compounds, so one that has been made can seem unstable, most of all where that element is among its competing phases."], "values": {"unscreened_plasma_energy_of_free_electrons_eV": 4.25, "least_unscreened_plasma_energy_over_polarisations_eV": 3.93, "polarisation_of_plasmon_and_onset": "along c", "lowest_plasmon_eV": 20.99, "interband_onset_eV": null, "reflectance_percent": {"450 nm": 52, "550 nm": 56, "633 nm": 62, "650 nm": 62}, "permittivity_at_633_nm": {"ε1": -5.2, "ε2": 27}, "interband_ε2": {"0.5 eV": 60, "0.75 eV": 32, "1 eV": 28, "1.25 eV": 23, "1.5 eV": 27, "2 eV": 24, "3 eV": 16, "5 eV": 7.4}, "plasmonic_quality_−ε1/ε2_at_633_nm": 0.2, "colour_CIELAB": {"L*": 80, "a*": 2, "b*": 4, "C*": 5}, "sunlight_absorbed_by_an_opaque_piece_percent": 41, "daylight_through_a_10_nm_film_percent": 21, "width_of_hyperbolic_range_eV": 0.0, "absorption_of_a_small_sphere_in_water_um2_per_um3": {"400 to 700 nm": 14, "700 to 1350 nm": 4.6}, "mean_interband_ε2_from_800_to_2500_nm": 31}, "structure": {"cell": {"a": 4.203, "b": 12.605, "c": 5.954}, "sites": [["Cr", "2a", 0, 0, 0], ["Ru", "4l", 0, 0.5, 0.2453], ["Ru", "8n", 0, 0.1642, 0.2486], ["Al", "2d", 0, 0, 0.5], ["Al", "4i", 0, 0.3322, 0], ["Al", "4j", 0, 0.334, 0.5]], "relaxed_in": "r²SCAN", "starting_structure": "a calculated one from the Alexandria database"}, "ground_state": {"method": "r²SCAN", "program": "dft", "energy_above_hull_meV_per_atom": 2, "magnetic_order": "none"}, "notes_on_the_results": {"notes": ["The free electrons' plasma energy is 4.25 eV (4.3 along a, 3.9 along b and 4.5 along c). The plasmon is given for light polarised along c, where the crystal conducts best. That polarisation's ε₁ first rises through zero at 1.33 eV, but with an ε₂ of 25 that is too damped to count as a plasmon. The lowest zero that is sharp, or has little loss, is the plasmon at 20.99 eV.", "Up to 8 eV, the mean ε₂ of the transitions between bands has local peaks of 36 at 1.7 eV and 7.3 at 7.3 eV. For light polarised along c, the ε₂ of the transitions between bands is already over 1 at 0.3 eV, the lowest energy that is looked at, so no onset is given. A clear window, in which it stays under 1 just above the plasmon, is looked for only where the plasmon lies under 5 eV.", "At 633 nm, depending on the polarisation, it reflects 66% along a, 62% along b and 58% along c, a contrast of 7 points by the unrounded values.", "The absorption of a small sphere of it in water has no strong, clear peak between 0.5 and 5 eV, but rises to 72 μm² per μm³ by 5 eV. The sphere's plasmon needs ε₁ near −3.5 and a small ε₂.", "From 2.58 eV to 2.93 eV, ε₁ is negative for one polarisation and positive for another, and that is the widest of several such stretches. But to count as hyperbolic it has to be larger in size than ε₂ in both, and no such range is 0.05 eV wide. Within that stretch it comes nearest at 2.76 eV, where ε is −2.0 + 15i along a, −2.3 + 17i along b and 1.9 + 17i along c."]}, "run_times": {"this_property": ["r²SCAN single point with independent-particle optics (12 atoms, 420 k-points, 210-point k-mesh for the optics, 149 bands, k·p interpolation between the k-points): 2.0 min on 4 vCPUs (AMD EPYC)."]}}